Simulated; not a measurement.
{"material": "amorphous Sn₃₉Zn₃₀In₁₆Ge₁₅ oxide", "family": "amorphous oxide semiconductors", "design": {"base": "Sn", "second": "Zn", "second_percent": 30, "third": "Ge", "third_percent": 15, "fourth": "In", "fourth_percent": 16}, "nominal_atomic_percent": {"Ge": 5.73, "In": 6.11, "O": 61.83, "Sn": 14.89, "Zn": 11.45}, "method": "One cell of this glass, which learned potentials quenched from the melt and DFT then relaxed. One cell's values scatter about the glass's. Springs kept the hot anions from pairing. So fast a quench leaves more disorder than a real glass has, and the composition may really crystallise or unmix. VASP then calculated the cells in r²SCAN+rVV10 at one k-point, without spin. A cell counts as relaxed if no force is over 0.15 eV/Å. A learned potential proposes how the ions follow a strain or a field, and directions in which it slides are pinned. That can leave one cell's modulus a fifth too high. The moduli are Voigt's averages, an upper bound. Neighbours are counted within 1.32 times the cation's usual distance to its three nearest anions, and their means are over the cations. The mean bond length averages each kind of bond's median. The formation energy is from the elements' crystals and molecules, whose runs had their own cutoff and k-meshes, with no correction. The electrons' responses are plain r²SCAN's. The spectrum is of independent electrons on a finer mesh, with the empty bands raised by HSE06's shift. Tauc's line is fitted where α is 30,000 to 200,000 per cm, and no gap is given where it ends well below the cells' lowest transitions. The index is at 633 nm, from ε∞ in a finite field, with that spectrum's dispersion.", "check_against_measurements": {"summary": "Against measurements on dense films and bulk glasses of oxides and oxynitrides, this method's mean error, and its root-mean-square error in a change, were: density 1% low and 5% (45 cases); Young's modulus 18% low and 21% (29 cases); index 1% high and 3% (34 cases); dielectric constant κ 3% low and 37% (76 cases); Tauc gap 13% low and 23% (31 cases, and 1 with no value). Over amorphous materials of all sorts, they were 1% high and 2% for 50 bond lengths, and 1% high and 13% for 53 coordination numbers. No formation energy or thermal conductivity was compared.", "properties": {"density": {"bar": "met", "least_change_taken_as_resolved": "12%"}, "Young's modulus": {"bar": "missed, with an error in a change of 21% (23% among films), against a bar of 11% and 64% for predicting no change", "least_change_taken_as_resolved": "26%"}, "refractive index": {"bar": "missed, with an error in a change of 4.1% among films, against a bar of 3.5% and 19% for predicting no change", "least_change_taken_as_resolved": "7%"}, "dielectric constant κ": {"bar": "missed, with an error in a change of 37% (45% among films), against a bar of 15% and 90% for predicting no change", "least_change_taken_as_resolved": "57%"}, "mean bond length": {"bar": "missed, with an error in a change of 2.7% among films, against a bar of 2% and 22% for predicting no change", "least_change_taken_as_resolved": "4%"}, "mean coordination number": {"bar": "missed, with an error in a change of 13% (15% among films), against a bar of 10% and 69% for predicting no change", "least_change_taken_as_resolved": "17%"}}}, "atoms_in_the_cell": {"Ge": 6, "In": 6, "O": 62, "Sn": 15, "Zn": 11}, "density_g_per_cm3": 5.801, "youngs_modulus_gpa": 86.996, "mean_coordination": 5.026, "mean_bond_length_angstrom": 2.022, "formation_energy_ev_per_atom": -1.7, "bulk_modulus_gpa": 86.173, "shear_modulus_gpa": 32.662, "failures": [], "structure_from_the_learned_potential": {"cubic_cell_side_angstrom": 10.997, "positions_angstrom": {"Ge": [[5.592, 0.229, 6.896], [8.29, 5.797, 3.16], [4.441, 8.113, 3.752], [6.42, 7.761, 8.512], [0.432, 2.271, 1.706], [5.93, 7.092, 0.188]], "In": [[5.479, 6.24, 6.253], [8.422, 10.346, 8.788], [3.723, 2.139, 0.553], [7.736, 8.804, 5.61], [3.173, 0.499, 8.608], [4.464, 2.297, 3.798]], "O": [[0.353, 6.596, 4.324], [0.986, 8.887, 10.181], [6.017, 4.407, 5.511], [1.176, 0.528, 8.888], [7.141, 10.432, 6.93], [6.824, 5.276, 2.408], [9.835, 7.048, 9.751], [10.606, 1.202, 0.597], [0.295, 1.083, 5.932], [6.9, 9.136, 9.378], [8.179, 2.666, 1.07], [7.362, 7.268, 7.063], [8.13, 1.128, 9.736], [1.961, 4.638, 3.082], [5.689, 3.043, 10.734], [2.731, 1.269, 4.389], [6.59, 6.388, 9.641], [6.483, 2.541, 3.402], [10.713, 4.125, 9.352], [3.511, 3.719, 5.21], [4.402, 0.566, 2.319], [9.397, 10.064, 10.714], [10.498, 6.687, 7.181], [5.382, 8.55, 2.344], [4.951, 5.678, 0.525], [1.644, 6.319, 8.993], [5.54, 7.94, 5.099], [4.051, 0.37, 10.526], [1.565, 8.994, 7.201], [4.549, 4.832, 7.964], [8.833, 0.397, 2.738], [3.677, 6.549, 3.46], [5.215, 1.314, 8.274], [5.427, 1.492, 5.644], [2.024, 1.495, 1.647], [9.672, 9.605, 4.948], [2.962, 2.228, 7.283], [0.987, 4.299, 5.788], [6.803, 3.097, 7.531], [7.412, 7.621, 0.955], [4.802, 7.587, 7.854], [4.408, 3.498, 2.038], [10.027, 9.514, 7.877], [3.249, 9.298, 4.289], [6.828, 10.503, 1.13], [4.135, 10.279, 7.096], [8.536, 1.679, 5.229], [8.816, 4.737, 4.471], [1.979, 6.009, 0.696], [8.043, 7.411, 3.877], [3.208, 6.661, 6.141], [10.988, 2.295, 3.397], [0.637, 10.391, 3.448], [9.577, 5.843, 1.976], [9.406, 8.827, 2.085], [4.753, 8.336, 10.766], [2.914, 9.536, 1.464], [9.125, 4.406, 6.98], [0.825, 7.728, 2.11], [2.986, 3.61, 10.209], [0.477, 3.908, 1.035], [6.898, 10.025, 4.121]], "Sn": [[7.818, 3.461, 5.796], [7.457, 9.036, 2.479], [0.529, 5.721, 2.224], [10.125, 0.673, 4.288], [0.358, 8.018, 8.483], [6.502, 3.492, 1.61], [2.347, 5.504, 4.816], [2.544, 10.83, 2.96], [1.351, 4.708, 10.249], [9.616, 5.498, 8.515], [10.731, 8.543, 3.557], [4.816, 3.127, 6.894], [4.813, 10.049, 0.856], [8.594, 0.741, 0.706], [1.754, 2.456, 5.695]], "Zn": [[1.993, 8.07, 0.567], [0.478, 10.677, 7.257], [0.294, 10.71, 10.393], [6.735, 2.256, 9.281], [3.584, 5.329, 1.882], [10.339, 5.431, 5.636], [3.266, 6.388, 8.122], [3.207, 8.77, 6.285], [9.294, 8.145, 0.242], [4.78, 4.588, 9.888], [7.244, 0.885, 3.862]]}}, "structure_relaxed_by_dft": {"cubic_cell_side_angstrom": 10.974, "positions_angstrom": {"Ge": [[5.581, 0.22, 6.868], [8.275, 5.796, 3.146], [4.445, 8.09, 3.741], [6.412, 7.75, 8.512], [0.438, 2.273, 1.716], [5.936, 7.067, 0.207]], "In": [[5.465, 6.224, 6.25], [8.405, 10.33, 8.779], [3.72, 2.135, 0.541], [7.741, 8.778, 5.61], [3.162, 0.492, 8.58], [4.458, 2.301, 3.79]], "O": [[0.36, 6.589, 4.34], [0.964, 8.847, 10.164], [5.995, 4.407, 5.47], [1.17, 0.521, 8.876], [7.137, 10.406, 6.919], [6.808, 5.286, 2.376], [9.807, 7.02, 9.742], [10.592, 1.195, 0.609], [0.297, 1.072, 5.917], [6.868, 9.139, 9.374], [8.171, 2.678, 1.076], [7.358, 7.245, 7.063], [8.122, 1.146, 9.709], [1.943, 4.616, 3.083], [5.68, 3.037, 10.71], [2.734, 1.257, 4.386], [6.609, 6.364, 9.63], [6.486, 2.558, 3.408], [10.657, 4.127, 9.339], [3.497, 3.72, 5.191], [4.416, 0.569, 2.31], [9.37, 10.043, 10.702], [10.442, 6.66, 7.172], [5.39, 8.534, 2.335], [4.937, 5.661, 0.524], [1.623, 6.296, 8.96], [5.536, 7.924, 5.099], [4.051, 0.365, 10.489], [1.551, 8.969, 7.182], [4.527, 4.829, 7.944], [8.808, 0.394, 2.732], [3.667, 6.529, 3.453], [5.198, 1.308, 8.248], [5.426, 1.491, 5.619], [2.03, 1.494, 1.649], [9.669, 9.588, 4.948], [2.94, 2.222, 7.261], [0.977, 4.291, 5.794], [6.767, 3.113, 7.509], [7.421, 7.609, 0.965], [4.792, 7.572, 7.854], [4.397, 3.49, 2.037], [9.988, 9.479, 7.85], [3.242, 9.278, 4.265], [6.823, 10.496, 1.127], [4.116, 10.255, 7.061], [8.52, 1.671, 5.224], [8.802, 4.71, 4.44], [1.976, 5.996, 0.678], [8.029, 7.399, 3.881], [3.199, 6.655, 6.13], [0.003, 2.298, 3.415], [0.642, 10.38, 3.427], [9.564, 5.841, 1.956], [9.416, 8.803, 2.099], [4.749, 8.304, 10.743], [2.918, 9.52, 1.449], [9.085, 4.372, 6.966], [0.864, 7.71, 2.128], [2.969, 3.592, 10.17], [0.471, 3.905, 1.029], [6.888, 9.998, 4.126]], "Sn": [[7.779, 3.45, 5.76], [7.464, 9.033, 2.476], [0.536, 5.713, 2.209], [10.097, 0.666, 4.282], [0.341, 7.986, 8.459], [6.486, 3.494, 1.607], [2.326, 5.502, 4.811], [2.552, 10.808, 2.948], [1.335, 4.691, 10.211], [9.528, 5.484, 8.503], [10.739, 8.528, 3.567], [4.787, 3.125, 6.873], [4.816, 10.026, 0.841], [8.58, 0.752, 0.7], [1.739, 2.45, 5.665]], "Zn": [[2.01, 8.047, 0.554], [0.46, 10.652, 7.242], [0.297, 10.681, 10.388], [6.71, 2.245, 9.249], [3.575, 5.315, 1.882], [10.3, 5.404, 5.633], [3.253, 6.397, 8.115], [3.19, 8.752, 6.257], [9.302, 8.12, 0.253], [4.77, 4.588, 9.86], [7.214, 0.88, 3.862]]}}, "run_times": ["melt and quench on the learned potential PET-MAD-S 1.6 (with VASP's single points, to correct its pressure), 6 runs (99 to 102 atoms): 2,956 to 5,161 s each on 16 vCPUs (AMD EPYC).", "r²SCAN+rVV10 relaxation in VASP, 6 runs (99 to 102 atoms): 884 to 4,177 s each on 16 vCPUs (AMD EPYC, Intel Xeon).", "r²SCAN response to a field in VASP, 4 runs (99 to 102 atoms): 2,309 to 3,538 s each on 16 vCPUs (AMD EPYC).", "r²SCAN response to a field in VASP (again, by damped steps, as the Born charges had missed their sum rule) (100 atoms): 2,877 s on 16 vCPUs (Intel Xeon).", "r²SCAN+rVV10 force constants in VASP, 4 runs (99 to 102 atoms): 1,460 to 2,000 s each on 16 vCPUs (AMD EPYC, Intel Xeon).", "r²SCAN+rVV10 elastic constants in VASP, 6 runs (99 to 102 atoms): 2,020 to 3,956 s each on 16 vCPUs (AMD EPYC, Intel Xeon).", "HSE06 levels in VASP, 4 runs (99 to 102 atoms): 245 to 449 s each on 16 vCPUs (AMD EPYC).", "r²SCAN optical spectrum in VASP, 4 runs (99 to 102 atoms): 1,354 to 2,536 s each on 16 vCPUs (AMD EPYC, Intel Xeon)."]}